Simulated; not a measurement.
{"formula": "Ni2TeSe", "space_group": "Cm", "property": "electric field gradients and quadrupole couplings", "method": {"name": "r²SCAN", "program": "our DFT code", "known_error": "In our tests on 74 crystals, 83 quadrupole couplings of various elements lay typically 10% from the measured ones, and within 25% four times in five, though small ones can be far off."}, "notes": ["The gradients are for atoms at rest. Vzz is the tensor's principal value of largest size. A coupling is the size of eQVzz/h, for the isotope's tabulated quadrupole moment Q (Stone, IAEA, INDC(NDS)-0833, 2021). A site's number counts its element's sites in the structure's order.", "Spin–orbit coupling is left out, which can move the gradients at and beside Te. In our tests it moved some heavy elements' by next to nothing, and Bi's in Bi₂Se₃ by over half.", "The gradient at Ni1, Ni2, Ni3 and Ni4 is less sure than the known error says. In our repeats of gradients over 0.3 × 10²¹ V/m² that passed our other checks, our DFT code's and VASP's sizes differed by over a quarter at 17 of 48 sites of Ni and 12 of 44 of Ir, against 4% of all others."], "caution": "Some of these results are doubtful; see the notes after them.", "values": {"sites": {"Ni1": {"Vzz_1e21_V_per_m2": 3.32, "asymmetry": 0.34, "Vzz_axis": "along c", "isotope": "61Ni", "quadrupole_coupling_size_MHz": 13.0, "highest_NQR_line_MHz": 6.62}, "Ni2": {"Vzz_1e21_V_per_m2": -2.61, "asymmetry": 0.79, "Vzz_axis": "along c", "isotope": "61Ni", "quadrupole_coupling_size_MHz": 10.2, "highest_NQR_line_MHz": 5.63}, "Ni3": {"Vzz_1e21_V_per_m2": 2.76, "asymmetry": 0.24, "Vzz_axis": "at 88° to its shortest bond (to Se)", "isotope": "61Ni", "quadrupole_coupling_size_MHz": 10.8, "highest_NQR_line_MHz": 5.45}, "Ni4": {"Vzz_1e21_V_per_m2": 6.07, "asymmetry": 0.9, "Vzz_axis": "at 65° to its shortest bond (to Se)", "isotope": "61Ni", "quadrupole_coupling_size_MHz": 23.8, "highest_NQR_line_MHz": 13.4}, "Te1": {"Vzz_1e21_V_per_m2": -8.78, "asymmetry": 0.41}, "Te2": {"Vzz_1e21_V_per_m2": 10.7, "asymmetry": 0.63}, "Se1": {"Vzz_1e21_V_per_m2": 8.05, "asymmetry": 0.2}, "Se2": {"Vzz_1e21_V_per_m2": 7.84, "asymmetry": 0.16}}}, "structure": {"cell": {"a": 12.769, "b": 4.002, "c": 6.601, "beta": 106.96}, "sites": [["Ni", "2a", 0, 0, 0], ["Ni", "2a", 0.206, 0, 0.0172], ["Ni", "2a", 0.4639, 0, 0.7662], ["Ni", "2a", 0.714, 0, 0.4716], ["Te", "2a", 0.4064, 0, 0.1003], ["Te", "2a", 0.6597, 0, 0.7965], ["Se", "2a", 0.1481, 0, 0.311], ["Se", "2a", 0.8978, 0, 0.6167]], "relaxed_in": "r²SCAN", "starting_structure": "a calculated one from the Alexandria database"}, "ground_state": {"method": "r²SCAN", "program": "our DFT code", "energy_above_hull_meV_per_atom": 74, "magnetic_order": "none"}, "notes_on_the_results": {"notes": ["By Löwdin's projections, Ni1's d orbitals hold 8.86 electrons, and dxy + dx²−y² − (dxz + dyz)/2 − dz² is +0.09, with z along the axis of Vzz; Ni3's d orbitals hold 8.87 electrons, and dxy + dx²−y² − (dxz + dyz)/2 − dz² is +0.03, with z along the axis of Vzz; Ni4's d orbitals hold 8.85 electrons, and dxy + dx²−y² − (dxz + dyz)/2 − dz² is +0.04, with z along the axis of Vzz. These counts move charge from anions to cations, so they compare only between sites with like neighbours, and to about 0.03 electron. A positive imbalance makes Vzz more positive, but uneven p orbitals, which aren't counted, often outweigh it.", "At Te1, Te2, Se1 and Se2, a coarser mesh of k-points may change the gradient by up to a quarter, or by 0.04 × 10²¹ V/m² where it is small.", "Where the asymmetry is near 1, Vzz's sign and axis say little."]}, "run_times": {"this_property": ["Our DFT code, r²SCAN single point with electric field gradients, 2 runs (8 atoms): 28 s (1,250 k-points) and 71 s (2,640 k-points) on 16 vCPUs (AMD EPYC).", "Our DFT code, r²SCAN single point (8 atoms, 576 k-points): 28 s on 16 vCPUs (AMD EPYC).", "Together these used 34 vCPU-minutes."]}}